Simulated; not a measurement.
{"formula": "Rb2Pd3PtO6", "space_group": "R-3m", "property": "effective masses", "method": {"name": "r²SCAN without spin–orbit coupling or phonons, as the bare bands' conductivity masses, averaged over each edge's carriers at 300 K", "program": "The DFT code and BoltzTraP2 26.3.1"}, "notes": ["A carrier's mass is the harmonic mean over directions.", "The distance to the next band is the least at one k-point, among the states within 0.1 eV of the edge.", "Spin–orbit coupling on its heavy atoms can change the masses markedly.", "Values are capped at 50 mₑ. A heavier mass is only rough, and the interpolation's noise can make it far too light.", "Coordinates of k are in the reciprocal axes of the conventional cell.", "The remaining notes are on the crystal's structure and ground state.", "In our tests on compounds of Rh, Ir, Pd, Pt or Au with oxygen or a halogen, the gap in r²SCAN was typically 30 to 50% narrower than HSE06's, which may itself be too wide."], "caution": "Some of these results are doubtful; see the notes after them.", "values": {"electron_mass_mₑ": 5.1, "electron_masses_by_direction_mₑ": {"in the ab plane": 4.4, "along c": 7.6}, "electron_density_of_states_mass_mₑ": 12, "effective_density_of_conduction_states_at_300_K_per_cm3": 9.9e+20, "conduction_bottom_at": "near k = (0, 0.42, 0.21)", "distance_to_the_next_conduction_band_eV": 0.06, "hole_mass_mₑ": 2.2, "hole_masses_by_direction_mₑ": {"in the ab plane": 1.4, "along c": "over 50"}, "hole_density_of_states_mass_mₑ": 6.8, "effective_density_of_valence_states_at_300_K_per_cm3": 4.4e+20, "valence_top_at": "Γ", "distance_to_the_next_valence_band_eV": 0.0}, "structure": {"cell": {"a": 6.204, "c": 19.207}, "sites": [["Rb", "6c", 0, 0, 0.3291], ["Pd", "9d", 0.5, 0, 0.5], ["Pt", "3b", 0, 0, 0.5], ["O", "18h", 0.166, 0.834, 0.2176]], "relaxed_in": "r²SCAN", "starting_structure": "a calculated one, made by putting other elements into a structure from the Materials Project or the Crystallography Open Database and relaxing it with the learned potential PET-OMat"}, "ground_state": {"method": "r²SCAN", "program": "dft", "energy_above_hull_meV_per_atom": 0, "magnetic_order": "none"}, "notes_on_the_results": {"notes": ["Holes, whose edge lies at Γ: 1.44 mₑ in the ab plane and 720 along c, with a harmonic mean of 2.16. Their density-of-states mass, with all bands and valleys, is 6.75 mₑ. Two bands meet at the edge, to within 5 meV.", "The gap of these bands, 1.27 eV, is well under HSE06's with spin–orbit coupling, 2.63, so their edges may be other states than the real ones, or have other shapes."], "on_the_method": {"known_error": "We have no test on bands as narrow as its electrons', whose masses depend strongly on the functional, and whose real carriers often hop as small polarons."}}, "run_times": {"this_property": ["r²SCAN single point with band energies, 2 runs (12 atoms, 50 k-points): 6 s (bands at 2 k-points) and 10 s (bands at 32 k-points) on 4 vCPUs (AMD EPYC).", "r²SCAN single point with band energies, 4 runs (12 atoms, 50 k-points): from 10 s (bands at 320 k-points) to 14 s (bands at 234 k-points) on 16 vCPUs (AMD EPYC), summing to 48 s.", "BoltzTraP2, band interpolation and Boltzmann transport (12 atoms, 6 bands, 442 irreducible k-points): 4 s on 4 vCPUs (Intel Xeon).", "Together these used 14 vCPU-minutes."]}}